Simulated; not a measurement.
{"formula": "UPtGe", "space_group": "Pnma", "property": "magnetic ground state among collinear orders", "method": {"name": "r²SCAN", "program": "dft", "known_error": "On compounds of Ce, Yb and the actinides in our tests, it told rightly whether a magnet has a net moment or is an antiferromagnet in 29 of 41, and gave moments to 30 of 43 that have no magnetic order. Its competing phases and elements may have used any of our builds. Put on one zero, their energies agreed within 0.13 meV per atom in nine of ten, but about one magnetic run in fifty ended in another state."}, "notes": ["The moments are spins alone, and a site's is that within a sphere whose radius is about 0.4 of its atom's shortest bond.", "The values with spin–orbit coupling rest on a further run, with no atom moved and the spins started along c. All the others leave it out. A small change in an actinide's spin doesn't show that the coupling matters little.", "A partly filled 5f shell has several states in r²SCAN, and a calculation can end in one that is up to 0.1 eV per atom above the lowest, with another gap and another ranking of the magnetic orders. In our tests, r²SCAN's volumes for metals with moments on uranium ran from 4% too small to 7% too large.", "The moments on uranium are the spins alone, without the orbital moment, which opposes the spin and is usually as large or larger. The real moments on uranium, and their order, may be quite different, and in many such metals they vanish.", "The fillings of the 5f orbitals in these states weren't compared, so some of the difference between them may not be a coupling of the spins.", "DFT can miss strong correlation in the 5f bands of uranium, so the real states at the Fermi level may be quite different.", "r²SCAN can give a metal moments that are too large, or that the real one lacks, and can choose the wrong order."], "caution": "Some of these results are doubtful; see the notes after them.", "values": {"magnetic_order": "antiferromagnetic", "kind_of_order_is_decided_in_this_method": true, "net_moment_μB_per_formula_unit": 0.0, "site_moments_μB": {"U": [2.3, -2.3], "Pt": [0.04, -0.04]}, "with_spin_orbit": {"sizes_of_spin_moments_μB": {"U": 2.12}}, "without_it_on_the_same_k_points": {"sizes_of_spin_moments_μB": {"U": 2.3}}, "list_of_orders_from_another_structure_or_filling": [{"order": "the ground state's order (spins opposed in none of the U–U pairs at 3.64 Å and half at 4.00 Å)", "energy_meV_per_magnetic_atom": -54}, {"order": "spins opposed in half of the U–U pairs at 3.64 Å and half at 4.00 Å", "energy_meV_per_magnetic_atom": -24}, {"order": "spins opposed in none of the U–U pairs at 3.64 Å and all at 4.00 Å", "energy_meV_per_magnetic_atom": -13.3}, {"order": "spins opposed in half of the U–U pairs at 3.64 Å and all at 4.00 Å", "energy_meV_per_magnetic_atom": -3.6}, {"order": "parallel spins", "energy_meV_per_magnetic_atom": 0}, {"order": "spins opposed in all of the U–U pairs at 3.64 Å and half at 4.00 Å", "energy_meV_per_magnetic_atom": 14.8}]}, "structure": {"cell": {"a": 7.203, "b": 4.457, "c": 7.508}, "sites": [["U", "4c", 0.0078, 0.25, 0.2145], ["Pt", "4c", 0.2843, 0.25, 0.92], ["Ge", "4c", 0.1966, 0.25, 0.5881]], "relaxed_in": "r²SCAN", "starting_structure": "a calculated one from the Materials Project"}, "ground_state": {"method": "r²SCAN", "program": "dft", "energy_above_hull_meV_per_atom": 0}, "notes_on_the_results": {"notes": ["By their coarse meshes of k-points, the list's energies can be several meV off.", "The runs in the list of orders had another structure, spin state or filling of the orbitals than the ground state, so their energies don't measure the coupling of its spins.", "Spins are parallel out to 3.64 Å, and opposed in half of the U–U pairs at 3.92 Å and in all at 4.46 Å. The spins form (010) layers 2.2 Å apart, two up and two down.", "This is the lowest state found from 11 collinear starts. The list's distances and energies, per U, are from rougher runs with fewer k-points, on the structure to which parallel spins first relaxed. With the two compared states relaxed and with the full k-points, this state lies 50 meV per U below parallel spins. The list leaves out further states, from +1.8 up.", "Parallel spins gain 21 meV per U in another structure, to which an opposed order led, and the comparison allows for that. Much of that gain may come from another filling of the f orbitals, and not from the atoms' moves."]}}